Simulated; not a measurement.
{"formula": "CaRhCu4", "space_group": "F-43m", "property": "plasma frequency and Fermi velocity", "method": {"name": "r²SCAN", "program": "The DFT code and BoltzTraP2 26.3.1", "known_error": "In our tests on 28 metals, its plasma frequencies missed the measured ones by 13% in the median and were mostly too high, most of all in the magnets Fe and FeSn, at 1.7 and 2.6 times the measured."}, "notes": ["BoltzTraP2 interpolated the bands from 84 irreducible k-points. The sums over the Fermi surface are at 300 K, without spin–orbit coupling. The plasma frequency is Drude's, unscreened. All electrons are taken to have one mean free path λ, which isn't calculated. Correlations that make electrons heavier are left out."], "structure": {"cell": {"a": 6.965}, "sites": [["Ca", "4a", 0, 0, 0], ["Rh", "4c", 0.25, 0.25, 0.25], ["Cu", "16e", 0.6242, 0.6242, 0.6242]], "relaxed_in": "r²SCAN", "starting_structure": "a calculated one from the Alexandria database"}, "values": {"plasma_frequency_eV": 3.48, "rms_fermi_velocity_1e5_m_per_s": 4.03, "resistivity_times_mean_free_path_1e-16_ohm_m2": 16.6}, "ground_state": {"method": "r²SCAN", "program": "dft", "energy_above_hull_meV_per_atom": 95, "magnetic_order": "none"}, "notes_on_the_results": {"notes": ["On their own k-mesh, these sums have 0.40 states per eV and atom at the Fermi level."]}, "run_times": {"this_property": ["r²SCAN single point with band energies, 3 runs (6 atoms, 8×8×8 k-mesh): from 7 s (bands at 45 k-points) to 22 s (bands at 320 k-points) on 4 vCPUs (AMD EPYC), summing to 37 s.", "BoltzTraP2, band interpolation and Boltzmann transport, 2 runs (6 atoms, 3 bands): 5 s (45 irreducible k-points) and 5 s (84 irreducible k-points) on 4 vCPUs (Intel Xeon).", "Together these used 3.1 vCPU-minutes."]}}